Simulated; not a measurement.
{"material": "amorphous SiO₂/largely crystalline HfO₂ with an oxide layer of 75% Gd and 25% Be", "family": "dipole layers between amorphous silica and largely crystalline hafnia", "design": {"dopant": "Be", "codopant": "Gd", "share": 75}, "added_cations_1e14_per_cm2": {"Be": 1.81, "Gd": 5.44}, "method": "Learned potentials made this structure. NEP89 quenched the two films, and PET-MAD relaxed them, and then, with every mass set to 25 u, melted the middle of the stack at 5000 K, held it at 3200 K for 4.5 ps, cooled it to 1400 K in 9 ps and then to 100 K, and relaxed it. r²SCAN in VASP at 420 eV (PAW, Γ point, dipole correction) then relaxed it for up to 12 steps, towards 0.12 eV/Å. Atoms tagged 0 stayed where the potentials put them, and those tagged 2 moved as one body. A threshold shift is the vacuum step of a blank, which is the same stack with a layer of HfO₂, less this stack's. The learned potential is poor for open 4f shells, so it melted Y in place of Gd, and only the DFT relaxation tells the two apart. There Gd is trivalent, with its 4f electrons held in the core, so their levels are left out of the gap. Our DFT code has no PAW file of Eu, Gd or Yb with 4f in the core, so VASP calculated these cells. The undoped ones are our DFT code's.", "check_against_measurements": "This method missed its check: for six elements, differences between mean shifts were 0.32 V off, where 0.25 was allowed and predicting no change gives 0.44. That supports a large change's direction, and not its size. The other quantities are unchecked. No measured shift was compared for Be. Measured with Gd alone, in other stacks: about −0.35 V from a cap of unknown dose, though +0.11 V without the gate's silicon overlayer (Caraveo-Frescas et al., Applied Physics Letters, 2012).", "limits": "There is no silicon channel, gate metal or fixed charge, and the layer was put at the interface by hand. The potentials have no explicit long-range electrostatics. PET-MAD's energies favour large dipoles more than r²SCAN's do, so it probably exaggerates differences between layers. The slab's free faces can set its gap. The melt's height is fixed by an assumed volume for each oxide, which the added thickness mostly repeats.", "note": "This is one small glass. Its step scatters from glass to glass by 0.6 to 1.2 V, depending on the layer, so only the mean of many is a prediction. A state's shares are of its weight inside VASP's PAW spheres, and another division would give other shares.", "zero_of_the_shifts": "The blank only adds HfO₂ to HfO₂, which should shift nothing, yet its vacuum step lies 0.26 ± 0.05 V from that of the stack with no layer, for an unknown cause. So the zero of these shifts is unsure by about that much, and those from the blank were mostly more negative than the measured ones.", "threshold_shift_of_all_cells_V": {"mean": -0.339, "standard_error": 0.062, "cells": 125, "mean_from_the_stack_with_no_layer": -0.072}, "left_out_of_the_mean_because": "the gap was under 0.2 eV", "r2SCAN": {"vacuum_step_hafnia_less_silica_eV": -3.644, "slab_gap_eV": 0.031, "highest_filled_state_shares": {"O": 0.99, "Si": 0.01, "Hf": 0.0, "Gd": 0.0, "Be": 0.0}, "lowest_empty_state_shares": {"O": 0.14, "Si": 0.0, "Hf": 0.86, "Gd": 0.0, "Be": 0.0}, "threshold_shift_V": 2.018, "largest_force_left_eV_per_angstrom": 0.149, "dopants": {"Be": {"effective_coordination_number": 2.72, "oxygen_bond_angstrom": 1.529, "share_of_its_oxygens_on_Si": 1.0, "share_of_its_oxygens_on_Hf": 0.0}, "Gd": {"effective_coordination_number": 5.46, "oxygen_bond_angstrom": 2.306, "share_of_its_oxygens_on_Si": 0.42, "share_of_its_oxygens_on_Hf": 0.58}}, "Si_O_Si_bridges": 41, "oxygens_on_one_Si": 14, "O_O_bonds": 0}, "structure_from_the_learned_potentials": {"cell_angstrom": [10.5, 10.5, 29.0], "elements": "O O O Si O Si Si Si O O O O O O Si O Si Si O O O O O O Si O Si O O Si Si Si O Si O O O Si Si O O O O O O O O Si O O O Si O Si O O O O O O Si O Si O Si O Si O Si O Si O O O O O O O Hf O O O O O O Hf Hf Hf O Hf O Hf O O Hf O O O O O O O O O O Hf O O Hf O O O O Hf O Hf Hf O O O O Hf O Hf O O Hf O O O Hf Hf O O Hf Hf Hf Hf O Hf Hf O O Hf O O O Gd Gd O Gd O Gd O O Be Gd O O Be O O Gd", "tags": "1010001111111110011110001100010101011111001110111010111000000010011100001121121121221222111112221212112112221122111122222121122111112122222122211111111111111111111", "positions_angstrom": [[5.65, 7.115, 11.561], [4.009, 0.845, 5.827], [0.885, 3.573, 12.265], [4.506, 9.771, 5.942], [3.148, 3.468, 6.294], [2.521, 4.906, 6.891], [3.075, 4.816, 9.814], [9.344, 2.927, 9.272], [6.273, 1.242, 12.045], [9.377, 8.118, 10.272], [7.114, 4.858, 14.831], [6.916, 9.73, 14.547], [1.869, 5.707, 10.456], [9.216, 8.366, 13.677], [6.334, 2.56, 13.022], [4.399, 2.02, 8.187], [7.486, 9.611, 6.133], [1.426, 2.655, 11.022], [3.058, 0.396, 13.994], [1.768, 1.204, 11.702], [6.879, 7.295, 13.992], [7.993, 0.663, 5.992], [10.472, 0.589, 6.377], [8.596, 8.468, 5.719], [6.133, 10.174, 11.534], [6.949, 5.375, 9.943], [9.773, 7.464, 6.275], [3.448, 8.718, 5.231], [9.188, 4.302, 8.404], [1.663, 0.564, 13.204], [3.411, 1.947, 6.89], [7.813, 4.598, 11.077], [0.634, 7.739, 5.386], [0.619, 3.327, 13.843], [2.069, 1.305, 7.548], [0.901, 9.649, 13.186], [3.058, 7.674, 11.846], [7.635, 8.643, 13.495], [1.778, 7.211, 11.054], [8.394, 3.185, 10.545], [2.666, 6.396, 6.183], [0.243, 10.16, 8.772], [7.443, 9.34, 12.049], [2.735, 3.316, 10.33], [8.813, 5.69, 11.664], [9.349, 5.873, 6.202], [5.878, 9.835, 9.954], [0.323, 8.177, 13.546], [1.429, 8.164, 9.819], [8.902, 1.745, 8.27], [6.75, 3.992, 12.22], [9.834, 4.478, 6.916], [4.469, 5.31, 10.445], [8.206, 3.655, 15.009], [0.307, 2.586, 9.867], [1.863, 9.152, 7.071], [10.144, 7.732, 7.852], [6.03, 9.548, 5.36], [9.42, 3.087, 6.111], [0.948, 4.583, 7.065], [9.185, 1.55, 6.67], [3.348, 5.159, 8.248], [5.689, 6.351, 10.112], [7.209, 9.273, 7.696], [2.166, 7.961, 5.957], [7.439, 2.394, 14.257], [10.473, 8.584, 9.196], [4.913, 3.034, 13.639], [1.078, 0.036, 7.432], [4.611, 9.432, 7.54], [5.838, 8.989, 8.494], [5.655, 7.423, 8.883], [0.859, 9.389, 17.98], [3.078, 0.829, 19.646], [1.651, 4.299, 23.717], [5.724, 0.836, 20.144], [8.276, 4.07, 19.541], [4.09, 0.79, 23.767], [7.515, 9.694, 16.45], [8.65, 3.908, 16.6], [1.686, 2.552, 21.76], [8.694, 0.656, 16.532], [1.65, 0.799, 23.713], [6.903, 7.793, 23.718], [0.648, 0.758, 20.113], [5.528, 4.293, 22.244], [0.28, 4.296, 22.241], [8.196, 6.042, 23.341], [0.502, 4.417, 20.053], [6.922, 2.549, 19.696], [0.656, 5.966, 17.833], [1.935, 6.062, 19.591], [6.298, 10.156, 18.026], [4.093, 4.292, 23.768], [5.528, 0.791, 22.244], [9.341, 0.795, 23.769], [5.746, 2.622, 18.081], [1.688, 9.544, 21.759], [8.767, 9.142, 18.805], [9.344, 4.294, 23.767], [1.02, 7.446, 14.782], [0.501, 7.677, 19.979], [9.659, 2.547, 21.951], [3.185, 2.461, 17.721], [5.911, 5.798, 18.035], [8.194, 9.542, 23.343], [9.664, 9.547, 21.954], [4.411, 2.542, 21.954], [7.214, 9.85, 19.757], [3.022, 4.286, 19.56], [6.938, 6.044, 21.758], [9.662, 6.044, 21.948], [3.648, 9.418, 18.119], [4.397, 4.224, 18.002], [6.12, 7.804, 19.874], [9.817, 4.386, 18.252], [8.193, 2.544, 23.344], [4.413, 9.541, 21.951], [6.939, 9.538, 21.76], [6.902, 4.296, 23.714], [1.652, 7.792, 23.711], [4.521, 0.834, 18.095], [1.689, 6.04, 21.755], [10.063, 7.805, 18.038], [3.144, 7.717, 19.919], [4.413, 6.042, 21.951], [0.277, 0.797, 22.244], [5.766, 8.088, 16.613], [3.308, 6.255, 17.828], [5.76, 4.317, 20.135], [2.091, 9.514, 19.623], [1.884, 2.516, 19.558], [9.344, 7.792, 23.764], [8.593, 6.286, 18.381], [0.28, 7.793, 22.239], [5.531, 7.791, 22.244], [2.944, 6.041, 23.34], [2.943, 2.543, 23.342], [4.093, 7.791, 23.768], [7.092, 5.828, 19.678], [2.944, 9.54, 23.342], [6.936, 2.542, 21.761], [6.9, 0.792, 23.714], [4.662, 7.71, 18.31], [4.069, 7.0, 14.518], [9.628, 3.795, 14.229], [8.284, 1.089, 19.608], [5.506, 5.674, 13.431], [3.496, 2.391, 15.198], [0.413, 2.681, 18.124], [9.959, 0.676, 18.212], [0.885, 1.716, 14.127], [2.484, 6.007, 15.599], [4.906, 9.491, 12.41], [4.593, 0.629, 16.102], [4.47, 8.115, 11.839], [7.258, 6.451, 16.278], [0.475, 7.234, 12.139], [1.757, 4.055, 14.753], [9.498, 6.986, 11.269], [4.134, 4.395, 16.072], [8.754, 8.081, 16.435], [4.559, 9.308, 14.663]]}, "structure_after_r2SCAN": {"cell_angstrom": [10.5, 10.5, 29.0], "elements": "O O O Si O Si Si Si O O O O O O Si O Si Si O O O O O O Si O Si O O Si Si Si O Si O O O Si Si O O O O O O O O Si O O O Si O Si O O O O O O Si O Si O Si O Si O Si O Si O O O O O O O Hf O O O O O O Hf Hf Hf O Hf O Hf O O Hf O O O O O O O O O O Hf O O Hf O O O O Hf O Hf Hf O O O O Hf O Hf O O Hf O O O Hf Hf O O Hf Hf Hf Hf O Hf Hf O O Hf O O O Gd Gd O Gd O Gd O O Be Gd O O Be O O Gd", "tags": "1010001111111110011110001100010101011111001110111010111000000010011100001121121121221222111112221212112112221122111122222121122111112122222122211111111111111111111", "positions_angstrom": [[5.736, 7.154, 11.507], [4.009, 0.845, 5.827], [0.896, 3.569, 12.088], [4.506, 9.771, 5.942], [3.148, 3.468, 6.294], [2.521, 4.906, 6.891], [3.185, 4.81, 9.804], [9.399, 2.92, 9.238], [6.371, 1.308, 11.967], [9.441, 8.133, 10.296], [7.254, 4.943, 14.678], [7.01, 9.814, 14.48], [2.029, 5.728, 10.521], [9.263, 8.375, 13.588], [6.44, 2.626, 12.924], [4.399, 2.02, 8.187], [7.486, 9.611, 6.133], [1.503, 2.639, 10.881], [3.16, 0.394, 13.87], [1.85, 1.208, 11.594], [6.877, 7.404, 13.935], [7.993, 0.663, 5.992], [10.472, 0.589, 6.377], [8.596, 8.468, 5.719], [6.222, 10.247, 11.462], [7.087, 5.432, 9.906], [9.773, 7.464, 6.275], [3.448, 8.718, 5.231], [9.188, 4.302, 8.404], [1.765, 0.604, 13.095], [3.411, 1.947, 6.89], [7.948, 4.636, 11.029], [0.634, 7.739, 5.386], [0.744, 3.414, 13.675], [2.069, 1.305, 7.548], [0.9, 9.755, 13.135], [3.164, 7.796, 11.784], [7.695, 8.712, 13.413], [1.89, 7.255, 11.02], [8.53, 3.201, 10.566], [2.666, 6.396, 6.183], [0.243, 10.16, 8.772], [7.542, 9.429, 11.978], [2.834, 3.321, 10.303], [8.944, 5.707, 11.662], [9.349, 5.873, 6.202], [5.901, 9.848, 9.927], [0.38, 8.263, 13.488], [1.468, 8.145, 9.768], [8.902, 1.745, 8.27], [6.838, 4.05, 12.138], [9.834, 4.478, 6.916], [4.598, 5.28, 10.434], [8.335, 3.737, 14.885], [0.395, 2.569, 9.729], [1.863, 9.152, 7.071], [10.144, 7.732, 7.852], [6.03, 9.548, 5.36], [9.42, 3.087, 6.111], [0.948, 4.583, 7.065], [9.185, 1.55, 6.67], [3.348, 5.159, 8.248], [5.785, 6.346, 10.075], [7.209, 9.273, 7.696], [2.166, 7.961, 5.957], [7.562, 2.476, 14.149], [10.5, 8.587, 9.178], [5.014, 3.088, 13.55], [1.078, 0.036, 7.432], [4.611, 9.432, 7.54], [5.838, 8.989, 8.494], [5.655, 7.423, 8.883], [0.94, 9.431, 17.95], [3.135, 0.881, 19.564], [1.723, 4.344, 23.67], [5.786, 0.876, 20.109], [8.306, 4.091, 19.394], [4.162, 0.835, 23.72], [7.56, 9.748, 16.377], [8.777, 4.033, 16.484], [1.758, 2.598, 21.713], [8.736, 0.705, 16.446], [1.722, 0.844, 23.666], [6.974, 7.839, 23.67], [0.727, 0.817, 20.074], [5.599, 4.339, 22.196], [0.351, 4.341, 22.194], [8.268, 6.088, 23.294], [0.551, 4.488, 19.998], [6.955, 2.589, 19.655], [0.717, 6.042, 17.776], [1.991, 6.115, 19.538], [6.377, 10.255, 17.959], [4.164, 4.337, 23.72], [5.599, 0.837, 22.198], [9.412, 0.84, 23.722], [5.789, 2.668, 18.035], [1.76, 9.589, 21.712], [8.835, 9.186, 18.789], [9.415, 4.339, 23.72], [1.067, 7.605, 14.777], [0.576, 7.721, 19.935], [9.731, 2.592, 21.904], [3.23, 2.514, 17.669], [5.976, 5.821, 17.987], [8.266, 9.587, 23.296], [9.736, 9.592, 21.906], [4.483, 2.587, 21.907], [7.263, 9.906, 19.694], [3.072, 4.336, 19.492], [7.009, 6.09, 21.711], [9.734, 6.09, 21.901], [3.727, 9.461, 18.084], [4.434, 4.264, 17.907], [6.189, 7.847, 19.795], [9.883, 4.47, 18.185], [8.265, 2.589, 23.297], [4.484, 9.586, 21.904], [7.01, 9.584, 21.713], [6.974, 4.341, 23.667], [1.724, 7.838, 23.664], [4.57, 0.886, 17.997], [1.76, 6.086, 21.708], [10.117, 7.876, 17.991], [3.208, 7.758, 19.854], [4.484, 6.087, 21.904], [0.348, 0.843, 22.197], [5.836, 8.153, 16.582], [3.381, 6.288, 17.778], [5.84, 4.353, 20.109], [2.165, 9.57, 19.571], [1.955, 2.57, 19.49], [9.416, 7.838, 23.717], [8.679, 6.353, 18.372], [0.351, 7.838, 22.192], [5.602, 7.837, 22.197], [3.015, 6.086, 23.292], [3.014, 2.589, 23.295], [4.164, 7.836, 23.721], [7.148, 5.859, 19.619], [3.016, 9.586, 23.294], [7.008, 2.588, 21.714], [6.971, 0.838, 23.667], [4.722, 7.742, 18.25], [4.116, 7.045, 14.466], [9.766, 3.85, 14.131], [8.32, 1.137, 19.531], [5.526, 5.707, 13.306], [3.544, 2.422, 15.041], [0.485, 2.766, 18.072], [10.025, 0.742, 18.128], [1.117, 1.832, 14.043], [2.502, 6.088, 15.521], [5.028, 9.542, 12.358], [4.624, 0.665, 16.04], [4.582, 8.199, 11.719], [7.333, 6.492, 16.192], [0.601, 7.285, 12.132], [1.903, 4.194, 14.507], [9.595, 7.013, 11.274], [4.198, 4.43, 16.001], [8.833, 8.163, 16.394], [4.628, 9.303, 14.559]]}, "run_times": ["melt and quench of 2 cells with the learned potential PET-MAD, 64 runs (163 atoms): 2,070 to 7,181 s each on 4 vCPUs (AMD EPYC, Intel Xeon).", "r²SCAN relaxation in VASP, 127 runs (163 atoms): 736 to 7,932 s each on 16 vCPUs (AMD EPYC, Intel Xeon).", "HSE06 single point in VASP, 4 runs (163 atoms): 1,262 to 3,246 s each on 16 vCPUs (AMD EPYC)."]}